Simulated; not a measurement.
{"formula": "Mg6Rh5Au", "space_group": "Cmmm", "property": "Mössbauer parameters", "of": {"nucleus": "197Au"}, "method": {"name": "r²SCAN", "program": "dft", "known_error": "Those of linear gold(I) were 11 to 38% too small, and those of square-planar gold(III) up to 1.9 mm/s off, most of all where the measured one is near zero."}, "notes": ["Spin–orbit coupling is left out, which can move the gradients at and beside Au. In our tests it moved some heavy elements' by next to nothing, and Bi's in Bi₂Se₃ by over half.", "The line was fitted to shifts from −1.47 to +2.45 mm/s, so one outside that range may be further off."], "values": {"sites": {"Au": {"isomer_shift_mm_per_s": null, "quadrupole_splitting_mm_per_s": -0.32, "Vzz_1e21_V_per_m2": -2.82, "asymmetry": 0.69, "Vzz_axis": "along a"}}}, "structure": {"cell": {"a": 4.392, "b": 13.17, "c": 6.249}, "sites": [["Mg", "4k", 0, 0, 0.2403], ["Mg", "8n", 0, 0.3297, 0.2457], ["Rh", "2b", 0.5, 0, 0], ["Rh", "4i", 0, 0.1656, 0], ["Rh", "4j", 0, 0.1646, 0.5], ["Au", "2c", 0.5, 0, 0.5]], "relaxed_in": "r²SCAN", "starting_structure": "a calculated one from the Alexandria database"}, "ground_state": {"method": "r²SCAN", "program": "dft", "energy_above_hull_meV_per_atom": 0, "magnetic_order": "none"}, "notes_on_the_results": {"notes": ["The parameters are for atoms at rest. Velocities are for the γ ray of 77.3 keV. The splitting has the sign of eQVzz, for the ground level's tabulated quadrupole moment Q of +547 mb (Stone, IAEA, INDC(NDS)-0833, 2021).", "At Au the isomer shift comes out as +3.48 mm/s.", "At Au, a coarser mesh of k-points changes the quadrupole splitting by 0.05 mm/s.", "By Löwdin's projections in the DFT code, Au's d orbitals hold 9.79 electrons, and dxy + dx²−y² − (dxz + dyz)/2 − dz² is 0.00, with z along the axis of Vzz. These counts move charge from anions to cations, so they compare only between sites with like neighbours, and to about 0.03 electron. A positive imbalance makes Vzz more positive, but uneven p orbitals, which aren't counted, often outweigh it.", "The isomer shift is against a source in Pt, from the density at the nucleus by a straight line that is fitted to the measured shifts of 12 sites. It misses those by nearly a fifth of their range, so the shift isn't given as a value."]}, "run_times": {"this_property": ["r²SCAN single point with electric field gradients (12 atoms, 1,050 k-points): 1.8 min on 4 vCPUs (Intel Xeon).", "r²SCAN single point with electric field gradients on a coarser k-mesh as a check (12 atoms, 480 k-points): 45 s on 4 vCPUs (Intel Xeon).", "r²SCAN single point (12 atoms, 480 k-points): 43 s on 4 vCPUs (AMD EPYC).", "Together these used 13 vCPU-minutes."]}}